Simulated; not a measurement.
{"formula": "Cs2NaCeCl6", "space_group": "Fm-3m", "property": "refractive index and optical absorption", "method": {"name": "r²SCAN+U by independent particles, moved to HSE06's gap, without excitons, local fields, phonons or spin–orbit coupling", "program": "dft", "known_error": "We have no test on magnets, and in our tests on 54 other crystals with direct gaps over 1.2 eV, it missed the refractive index measured below the gap by 3% on average."}, "notes": ["Spin–orbit coupling, which is left out, splits a partly filled f shell, and may change the gap and this spectrum markedly.", "The onsets share the error of HSE06's gap. We have no test on such magnets, and in our tests on 44 magnetic insulators of 3d metals HSE06 missed the measured gap by 0.7 eV on average.", "The remaining notes are on the crystal's structure and ground state.", "In our tests on UO₂, CeO₂ and CeF₃, the gap in r²SCAN+U was about 1 to 3 eV too narrow (against the measured gaps in Chen and Kaltsoyannis, J. Phys. Chem. C 126, 11426, 2022; Lukens et al., Chemical Science, 2023; and Itoh et al., Journal of Luminescence, 2009).", "r²SCAN+U can choose the wrong magnetic order, or give one to a crystal that really has none."], "caution": "Some of these results are doubtful; see the notes after them.", "structure": {"cell": {"a": 10.963}, "sites": [["Cs", "8c", 0.25, 0.25, 0.25], ["Na", "4a", 0, 0, 0], ["Ce", "4b", 0.5, 0.5, 0.5], ["Cl", "24e", 0.2497, 0, 0]], "relaxed_in": "r²SCAN+U (U = 1 eV on Ce)", "starting_structure": "a calculated one from the Materials Project"}, "values": {"refractive_index_at_long_wavelengths": 1.58, "electronic_permittivity": 2.49, "refractive_index_at_589_nm": 1.59, "abbe_number": 63, "onset_of_direct_absorption_at_1_per_μm_eV": 6.16, "onset_above_band_gap_eV": 1.33, "onset_of_direct_absorption_at_10_per_μm_eV": 8.0, "direct_absorption_at_589_nm_per_μm": 0, "efficiency_of_an_ideal_solar_cell_0.5_μm_thick_by_direct_absorption_percent": 0.0}, "ground_state": {"method": "r²SCAN+U", "program": "dft", "energy_above_hull_meV_per_atom": 0, "magnetic_order": "ferromagnetic", "kind_of_order_is_decided_in_this_method": false}, "notes_on_the_results": {"notes": ["Every transition is moved up by 2.68 eV, which makes the least direct gap 4.84 eV, as in HSE06. That is also its band gap.", "The transition across r²SCAN+U's least direct gap, at L, is forbidden or nearly so: its Kane energy 2|p|²/m is under 0.01 eV. No transition at that point up to 3.0 eV higher has a mean Kane energy of 1 eV.", "Direct absorption that is under 1 per μm, but can still matter in a thick piece, begins at the least direct gap of 4.84 eV.", "Up to 12 eV, the mean ε₂, smoothed, has 5 peaks, of which the lowest in energy and the most prominent are 0.17 at 6.4 eV, 3.5 at 9.2 eV, 3.7 at 10.9 eV and 4.0 at 11.8 eV.", "The shift exceeds the gap that it corrects, so the strength of the absorption near the edge is uncertain. Where that absorption is strong, the index is uncertain too, even at long wavelengths. In a magnet one shift for all transitions is crude, and those within an ion's own shell, which colour many such crystals, are missing. r²SCAN+U misplaces the f levels of Ce, so the transitions from or to them are unreliable.", "The remaining notes are on the crystal's structure and ground state.", "The magnetic order is undecided, since the lowest states are too close to rank with confidence. The spins lie 7.8 Å or more apart and hardly couple, so they would be paramagnetic at all but the lowest temperatures."]}, "run_times": {"this_property": ["HSE06 single point with band energies (10 atoms, 3×3×3 k-mesh, bands at 3 k-points, spin-polarised): 72 s on 16 vCPUs (AMD EPYC).", "r²SCAN+U single point with independent-particle optics, 2 runs (10 atoms, 128 k-points, spin-polarised): 33 s (1 k-point for the optics, 33 empty bands) and 7.4 min (69 empty bands) on 4 vCPUs (AMD EPYC).", "Together these used 51 vCPU-minutes."]}}